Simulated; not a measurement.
{"formula": "CsZn2TlSb2", "space_group": "P-3m1", "property": "spin–orbit splittings at the band edges", "method": {"name": "r²SCAN with spin–orbit coupling", "program": "dft", "known_error": "In our tests on 11 semiconductors with no atom heavier than tellurium, r²SCAN's split-off energies were typically 5% under the measured ones (in Carrier and Wei, arXiv:cond-mat/0403409), while its gaps are usually too narrow, and its spin splittings have had only one test against measurement (Sakano et al., arXiv:1205.3005)."}, "notes": ["The bands, and so the gap, were made self-consistent with spin–orbit coupling, with no atom moved.", "The crystal has an inversion, which with time reversal keeps every level twofold, so no band's spins are split.", "The remaining notes are on the crystal's structure and ground state.", "Without spin–orbit coupling, a narrow gap in r²SCAN+rVV10 of a compound of Sb, Te, Hg or Tl can be too wide as well as too narrow.", "With spin–orbit coupling a gap in r²SCAN+rVV10 is usually too narrow, so it needn't be nearer the real one than the gap without."], "caution": "Some of these results are doubtful; see the notes after them.", "values": {"r²SCAN_gap_without_the_coupling_eV": 0.56, "r²SCAN_gap_with_the_coupling_eV": 0.41, "valence_top_at": "A", "conduction_bottom_at": "L", "valence_spin_splitting_meV": 0, "valence_spin_splitting_coefficient_α_eV_Å": 0, "conduction_spin_splitting_meV": 0, "conduction_spin_splitting_coefficient_α_eV_Å": 0}, "structure": {"cell": {"a": 4.517, "c": 10.877}, "sites": [["Cs", "1a", 0, 0, 0], ["Zn", "2d", "1/3", "2/3", 0.285], ["Tl", "1b", 0, 0, 0.5], ["Sb", "2d", "1/3", "2/3", 0.7272]], "relaxed_in": "r²SCAN+rVV10", "starting_structure": "a calculated one from the Alexandria database"}, "ground_state": {"method": "r²SCAN+rVV10", "program": "dft", "energy_above_hull_meV_per_atom": 23, "magnetic_order": "none"}, "notes_on_the_results": {"notes": ["In so narrow a gap the coupling may have inverted the bands, which this calculation doesn't check.", "Without the coupling, neither edge is a threefold level that lies clear of the other bands, so no split-off energy is given."]}, "run_times": {"this_property": ["r²SCAN single point, 2 runs (6 atoms): 7 s (75 k-points) and 9 s (243 k-points) on 4 vCPUs (Intel Xeon).", "r²SCAN single point with band energies, 3 runs (6 atoms, 144 k-points): from 5 s (bands at 15 k-points) to 9 s (bands at 70 k-points) on 4 vCPUs (Intel Xeon), summing to 21 s.", "r²SCAN+SOC single point with band energies (6 atoms, 72 k-points, with a search for the band edges over many further k-points): 6 s on 16 vCPUs (Intel Xeon).", "Together these used 4.1 vCPU-minutes."]}}